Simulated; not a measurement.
{"formula": "MgMnUO6", "space_group": "P4_2nm", "property": "effective masses", "method": {"name": "r²SCAN+U without spin–orbit coupling or phonons, as the bare bands' conductivity masses, averaged over each edge's carriers at 300 K", "program": "The DFT code and BoltzTraP2 26.3.1", "known_error": "We have no test on magnets or on bands as narrow as its electrons', whose masses depend strongly on the functional and the U, and whose real carriers often hop as small polarons."}, "notes": ["A carrier's mass is the harmonic mean over directions.", "The distance to the next band is the least at one k-point, among the states within 0.1 eV of the edge.", "A density-of-states mass is that of one band with both spins which would hold as many carriers.", "The moments are held in their order, which a real crystal may have lost at 300 K. Another order, even of nearly the same energy, can halve or double a heavy mass.", "These masses can depend strongly on the U, and with the same U two codes differed by a quarter in one of our tests. Real carriers in such a crystal may hop as small polarons, which are left out.", "In reality an actinide's 5f bands are much changed by spin–orbit coupling and by correlation, which are left out, so the figures for any edge that is made of them are only a rough guide.", "The remaining notes are on the crystal's structure and ground state.", "In our tests on oxides, the gap in r²SCAN with a U missed measured ones by 0.5 eV on average, and was about as often too wide as too narrow.", "r²SCAN+U can choose the wrong magnetic order, or give one to a crystal that really has none."], "structure": {"cell": {"a": 4.702, "c": 9.292}, "sites": [["Mg", "2a", 0, 0, 0], ["Mn", "2a", 0, 0, 0.3298], ["U", "2a", 0, 0, 0.6653], ["O", "4c", 0.187, 0.187, 0.4863], ["O", "4c", 0.1863, 0.1863, 0.1756], ["O", "4c", 0.2096, 0.2096, 0.8297]], "relaxed_in": "r²SCAN+U (U = 1.7 eV on Mn and 1 eV on uranium)", "starting_structure": "a calculated one from the Alexandria database"}, "values": {"electron_mass_mₑ": 7.1, "electron_masses_by_direction_mₑ": {"in the ab plane": 5.3, "along c": 21}, "electron_density_of_states_mass_mₑ": 4.9, "effective_density_of_conduction_states_at_300_K_per_cm3": 2.7e+20, "conduction_bottom_at": "A", "distance_to_the_next_conduction_band_of_its_spin_eV": 0.0, "distance_to_the_conduction_bottom_of_the_other_spin_eV": 0.55, "hole_mass_mₑ": 2.4, "hole_masses_by_direction_mₑ": {"in the ab plane": 4.1, "along c": 1.3}, "hole_density_of_states_mass_mₑ": 2.8, "effective_density_of_valence_states_at_300_K_per_cm3": 1.1e+20, "valence_top_at": "Γ", "distance_to_the_next_valence_band_of_its_spin_eV": 0.2, "distance_to_the_valence_top_of_the_other_spin_eV": 0.05}, "ground_state": {"method": "r²SCAN+U", "program": "dft", "energy_above_hull_meV_per_atom": 45, "magnetic_order": "ferromagnetic"}, "run_times": {"this_property": ["r²SCAN+U single point with band energies, 5 runs (18 atoms, 196 k-points, spin-polarised): from 61 s (bands at 40 k-points) to 3.1 min (bands at 320 k-points) on 16 vCPUs (Intel Xeon), summing to 10 min.", "r²SCAN+U single point with band energies (18 atoms, 196 k-points, bands at 2 k-points, spin-polarised): 2.5 min on 4 vCPUs (Intel Xeon).", "BoltzTraP2, band interpolation and Boltzmann transport (18 atoms, 10 bands, 415 irreducible k-points): 10 s on 4 vCPUs (AMD EPYC).", "Together these used 3.0 vCPU-hours."]}}